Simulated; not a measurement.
{"formula": "Cs2Li2RhO4", "space_group": "Immm", "property": "relaxed structure and formation energy", "method": {"name": "r²SCAN", "program": "dft", "known_error": "On oxides and halides in our tests, it missed measured formation enthalpies by 0.07 eV per atom and volumes by 1% on average. Its competing phases and elements may have used any of our builds. Put on one zero, their energies agreed within 0.13 meV per atom in nine of ten, but about one magnetic run in fifty ended in another state."}, "notes": ["A learned potential took the relaxation's first steps, and DFT finished it. No distortion of lower symmetry was looked for, except any that an order of spins or orbitals brings, so the crystal may be unstable against one.", "The hull is built from a list of measured and predicted phases of these elements, in the same method. Most of those were relaxed by a learned potential and then loosely by DFT, which in a few left the potential's cell as it was.", "In our tests the cohesive energies of 22 transition metals missed by 0.4 eV per atom on average, and a compound carries its elements' errors in proportion.", "A label such as O1 counts that element's sites, in the structure's order.", "The formation energy is relative to bcc Cs, bcc Li, fcc Rh and O₂ molecules.", "Our list of phases has no other structure of this formula, so none was compared.", "Its gap is called direct or indirect in the zone of the magnetic cell, which is twice as large as the crystal's primitive cell and folds its bands.", "The calculation leaves out spin–orbit coupling, which is strong on Rh, and can change or remove the moments, and with them the order and any gap.", "r²SCAN can choose the wrong magnetic order, or give one to a crystal that really has none."], "caution": "Some of these results are doubtful; see the notes after them.", "values": {"formation_energy_eV_per_atom": -1.435, "energy_above_hull_meV_per_atom": 63, "cohesive_energy_eV_per_atom": 3.8, "band_gap_eV": 0.4, "gap_is_direct": false, "least_direct_gap_eV": 0.45, "density_g_per_cm3": 5.11, "volume_Å3_per_atom": 16.12, "magnetic_order": "antiferromagnetic", "kind_of_order_is_decided_in_this_method": true, "net_moment_μB_per_formula_unit": 0.0, "dimensions_of_bonding": 3, "is_polar": false, "nearest_neighbours_Å": {"Li–O": 1.79, "Rh–O": 1.99, "Cs–O": 3.12}, "neighbours": {"Cs": "8 O (2 at 3.12, 4 at 3.18 and 2 at 3.29 Å) and 1 Li at 3.17 Å", "Li": "4 O (2 at 1.79 and 2 at 2.03 Å, the nearest two 156° apart) [LiO₄, with angles of 75, 100 and 156°]", "Rh": "6 O (2 at 1.99 and 4 at 2.14 Å) [RhO₆ octahedron, angles 70 to 110°]", "O1": "2 Li at 2.03 Å, 2 Rh at 2.14 Å and 4 Cs at 3.18 Å", "O2": "2 Li at 1.79 Å (156° apart), 1 Rh at 1.99 Å and 4 Cs (2 at 3.12 and 2 at 3.29 Å)"}, "shortest_distances_of_other_pairs_Å": {"Li–Rh": 2.38, "Li–Li": 3.23, "Cs–Cs": 3.5, "Rh–Rh": 3.5, "Cs–Rh": 3.63}, "lowest_mixture_of_other_formulas": [{"formula": "Cs4RhO4", "space_group": "C2/m", "share_of_atoms": 0.5, "formation_energy_eV_per_atom": -1.277, "structure_is_by_analogy": true}, {"formula": "Li2RhO3", "space_group": "C2/m", "share_of_atoms": 0.333, "formation_energy_eV_per_atom": -1.586, "structure_is_from": "the Materials Project"}, {"formula": "Li2O", "space_group": "Fm-3m", "share_of_atoms": 0.167, "formation_energy_eV_per_atom": -1.982, "structure_is_from": "the Materials Project"}], "energy_above_that_mixture_meV_per_atom": 63}, "structure": {"cell": {"a": 3.501, "b": 6.233, "c": 13.296}, "sites": [["Cs", "4i", 0, 0, 0.3596], ["Li", "4i", 0, 0, 0.1215], ["Rh", "2b", 0, 0.5, 0.5], ["O", "4g", 0, 0.1975, 0], ["O", "4j", 0.5, 0, 0.1497]], "relaxed_in": "r²SCAN", "before_relaxation": {"source": "a calculated one from the Alexandria database", "space_group": "C2/m", "cell": {"a": 14.843, "b": 3.558, "c": 6.294, "beta": 114.47}, "sites": [["Cs", "4i", 0.1406, 0, 0.6392], ["Li", "4i", 0.378, 0, 0.8797], ["Rh", "2a", 0, 0, 0], ["O", "4i", 0.1506, 0, 0.1498], ["O", "4i", 0.4993, 0, 0.1969]]}}, "notes_on_the_results": {"notes": ["The crystal's relaxation began in space group C2/m with 9 atoms in the primitive cell, and ended within 0.03 Å of the higher symmetry of space group Immm.", "Through its 4 O, Li shares faces with 2 Rh, an edge with 1 Li, and corners with 2 Li (Li–O–Li 156°). Through its 6 O, Rh shares faces with 4 Li, and edges with 2 Rh. That count leaves out Cs.", "Without a U, the gap in r²SCAN of a compound with moments on an open d shell can be several times too narrow."]}, "run_times": {"relaxation_and_ground_state": ["The learned potential PET-MAD, first guess at the structure, which DFT may not use (9 atoms): 19 s on 4 vCPUs (AMD EPYC).", "r²SCAN single point, 5 runs (9 atoms): from 5 s (135 k-points, light settings) to 13 s (64 k-points, spin-polarised) on 4 vCPUs, summing to 42 s.", "r²SCAN single point, 9 runs (spin-polarised): from 6 s (18 atoms, 64 k-points, light settings) to 30 s (36 atoms, 60 k-points, light settings) on 16 vCPUs, summing to 1.7 min.", "r²SCAN relaxation, 4 runs (spin-polarised): from 7 s (9 atoms, 288 k-points, 2 steps) to 13 s (18 atoms, 80 k-points, 4 steps) on 16 vCPUs, summing to 42 s.", "r²SCAN single point with band energies, 2 runs (18 atoms, 144 k-points, spin-polarised): 8 s (bands at 31 k-points) and 14 s (bands at 127 k-points) on 16 vCPUs (AMD EPYC).", "Together these used 48 vCPU-minutes."]}}